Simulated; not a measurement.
{"formula": "CaMgCdF6", "space_group": "P4_2nm", "property": "effective masses", "method": {"name": "r²SCAN without spin–orbit coupling or phonons, as the bare bands' conductivity masses, averaged over each edge's carriers at 300 K", "program": "The DFT code and BoltzTraP2 26.3.1", "known_error": "In our tests against HSE06 with spin–orbit coupling, r²SCAN's mean masses were 8% off for the electrons of 12 semiconductors and 13% off for the holes of nine, which were mostly too light."}, "notes": ["A carrier's mass is the harmonic mean over directions.", "The distance to the next band is the least at one k-point, among the states within 0.1 eV of the edge.", "The remaining notes are on the crystal's structure and ground state.", "The gap of a halide in r²SCAN is typically 25 to 35% too narrow, by our tests."], "values": {"electron_mass_mₑ": 0.61, "electron_masses_by_direction_mₑ": {"in the ab plane": 0.61, "along c": 0.59}, "electron_density_of_states_mass_mₑ": 0.6, "effective_density_of_conduction_states_at_300_K_per_cm3": 1.2e+19, "conduction_bottom_at": "Γ", "distance_to_the_next_conduction_band_eV": 1.19, "hole_mass_mₑ": 3.0, "hole_masses_by_direction_mₑ": {"in the ab plane": 2.0, "along c": 48}, "hole_density_of_states_mass_mₑ": 12, "effective_density_of_valence_states_at_300_K_per_cm3": 1.1e+21, "valence_top_at": "R", "distance_to_the_next_valence_band_eV": 0.0}, "structure": {"cell": {"a": 4.977, "c": 10.057}, "sites": [["Ca", "2a", 0, 0, 0], ["Mg", "2a", 0, 0, 0.3342], ["Cd", "2a", 0, 0, 0.6686], ["F", "4c", 0.1845, 0.1845, 0.4859], ["F", "4c", 0.1867, 0.1867, 0.1834], ["F", "4c", 0.2157, 0.2157, 0.8334]], "relaxed_in": "r²SCAN", "starting_structure": "a calculated one from the Alexandria database"}, "ground_state": {"method": "r²SCAN", "program": "dft", "energy_above_hull_meV_per_atom": 56, "magnetic_order": "none"}, "notes_on_the_results": {"notes": ["Two bands meet at the valence top, to within 5 meV."]}, "run_times": {"this_property": ["r²SCAN single point with band energies, 2 runs (18 atoms, 75 k-points): 15 s (bands at 1 k-point) and 36 s (bands at 30 k-points) on 4 vCPUs (Intel Xeon).", "r²SCAN single point with band energies, 5 runs (18 atoms, 75 k-points): from 23 s (bands at 54 k-points) to 86 s (bands at 320 k-points) on 16 vCPUs (Intel Xeon), summing to 3.7 min.", "BoltzTraP2, band interpolation and Boltzmann transport (18 atoms, 7 bands, 466 irreducible k-points): 13 s on 4 vCPUs (AMD EPYC).", "Together these used 64 vCPU-minutes."]}}